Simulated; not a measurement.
{"formula": "Ba6IrO2", "space_group": "C2/c", "property": "plasma frequency and Fermi velocity", "method": {"name": "r²SCAN+rVV10", "program": "The DFT code and BoltzTraP2 26.3.1", "known_error": "In our tests on 28 metals, its plasma frequencies missed the measured ones by 13% in the median and were mostly too high, most of all in the magnets Fe and FeSn, at 1.7 and 2.6 times the measured."}, "notes": ["BoltzTraP2 interpolated the bands from 583 irreducible k-points. The sums over the Fermi surface are at 300 K, without spin–orbit coupling. The plasma frequency is Drude's, unscreened. All electrons are taken to have one mean free path λ, which isn't calculated. Correlations that make electrons heavier are left out.", "These are the figures of the magnetic order that is given, and can change much with that order.", "The remaining notes are on the crystal's structure and ground state.", "r²SCAN+rVV10 can give a metal moments that are too large, or that the real one lacks, and can choose the wrong order."], "caution": "The crystal's structure or ground state is in some doubt; see the notes after the results.", "values": {"plasma_frequency_eV": 1.19, "rms_fermi_velocity_1e5_m_per_s": 2.26, "resistivity_times_mean_free_path_1e-16_ohm_m2": 83.9, "lowest_plasma_frequency_eV": 1.13, "highest_plasma_frequency_eV": 1.24, "resistivity_times_mean_free_path_along_best_axis_1e-16_ohm_m2": 77.6, "resistivity_times_mean_free_path_along_worst_axis_1e-16_ohm_m2": 91.4, "spin_polarisation_of_current_percent": 8}, "structure": {"cell": {"a": 15.711, "b": 13.194, "c": 7.849, "beta": 109.53}, "sites": [["Ba", "8f", 0.1023, 0.0672, 0.4811], ["Ba", "8f", 0.1162, 0.4321, 0.6346], ["Ba", "8f", 0.1175, 0.2553, 0.1134], ["Ir", "4e", 0, 0.4122, 0.25], ["O", "8f", 0.0686, 0.0844, 0.1366]], "relaxed_in": "r²SCAN+rVV10", "starting_structure": "a calculated one from the Alexandria database"}, "ground_state": {"method": "r²SCAN+rVV10", "program": "dft", "energy_above_hull_meV_per_atom": 82, "magnetic_order": "ferromagnetic", "kind_of_order_is_decided_in_this_method": false}, "notes_on_the_results": {"notes": ["The plasma frequency is 1.24 eV at 9° from the normal to the ab plane, 1.19 at 9° from a and 1.13 along b, with a root mean square of 1.19.", "The resistivity times λ is 77.6 × 10⁻¹⁶ Ω m² at 23° from the normal to the ab plane, 83.8 along [10−1] and 91.4 along b, with a harmonic mean of 83.9.", "The mean plasma frequency is 0.87 eV for the majority spin and 0.80 eV for the minority spin, which add in squares. In these sums the two spins have 0.25 and 0.20 states per eV and atom, with root-mean-square velocities of 2.25 and 2.28 × 10⁵ m/s. With one relaxation time, the current's spin polarisation is 8%, in favour of the majority spin.", "The remaining notes are on the crystal's structure and ground state.", "The magnetic order is undecided, since no order with opposed spins was tried."]}, "run_times": {"this_property": ["r²SCAN+rVV10 single point with band energies, 7 runs (18 atoms, 120 k-points, spin-polarised): from 97 s (bands at 34 k-points) to 5.3 min (bands at 583 k-points) on 16 vCPUs (AMD EPYC), summing to 22 min.", "BoltzTraP2, band interpolation and Boltzmann transport, 4 runs (18 atoms, 13 bands): from 2 s (34 irreducible k-points) to 5 s (583 irreducible k-points) on 4 vCPUs (Intel Xeon), summing to 12 s.", "Together these used 5.9 vCPU-hours."]}}